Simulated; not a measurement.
{"series": "The ions of Y(OH)ₙ, in the gas", "what_changes": "the number of OH ligands, n", "about": "These values are gathered from the members' own records, and the series may have further members that aren't given here. A pair of members is compared in the methods that have both. The methods disagree on it if two put it in opposite orders, each by more than any stated margin, and it's otherwise too close to tell if one is within that margin. Signs are counted likewise. A percentage is null where the mean size is within the margin. Agreement between methods doesn't show that they're right.", "quantities": [{"quantity": "the vertical ionisation energy, in eV", "methods_and_checks": ["Single points in PySCF, in a triple-zeta basis with diffuse functions (quadruple zeta for CCSD(T)), on ωB97X-D3(BJ) structures, with a shared spin–orbit shift and, unless the value is vertical, zero-point energy. A member may never have been made. The check that follows covers only the members that are marked as within it. On 24 measured vertical ionisation energies of transition metals' compounds (d⁰ and d¹⁰ halides and oxides, metallocenes and two carbonyls), ωB97M-V is off by a mean of 0.22 eV (2.3%), which passes the limit of 5% that was set beforehand, as do its trends."], "members": [{"member": "Y(OH)", "ωB97M-V": 6.22, "PBE0-D3(BJ)": 6.04, "r²SCAN-D4": 5.84, "B2GP-PLYP-D3(BJ)": 6.13, "CCSD(T)": 6.27}, {"member": "Y(OH)2", "ωB97M-V": 5.64, "PBE0-D3(BJ)": 5.75, "r²SCAN-D4": 5.68, "B2GP-PLYP-D3(BJ)": 5.74, "CCSD(T)": 5.76}, {"member": "Y(OH)3", "ωB97M-V": 10.56, "PBE0-D3(BJ)": 9.93, "r²SCAN-D4": 9.5, "B2GP-PLYP-D3(BJ)": 10.36, "CCSD(T)": 10.7}], "agreement": {"margin": 0.05, "all methods": {"on_each_member's_sign": {"agree": 3, "disagree": 0}, "on_each_pair's_order": {"agree": 3, "disagree": 0}}, "PBE0-D3(BJ) against ωB97M-V": {"on_each_member's_sign": {"agree": 3, "disagree": 0}, "on_each_pair's_order": {"agree": 3, "disagree": 0}, "mean_difference": -0.233, "mean_absolute_difference_as_percent_of_the_mean_size": 4.1, "mean_absolute_difference_in_changes_between_members_as_percent_of_their_mean_size": 15.0}, "r²SCAN-D4 against ωB97M-V": {"on_each_member's_sign": {"agree": 3, "disagree": 0}, "on_each_pair's_order": {"agree": 3, "disagree": 0}, "mean_difference": -0.467, "mean_absolute_difference_as_percent_of_the_mean_size": 6.6, "mean_absolute_difference_in_changes_between_members_as_percent_of_their_mean_size": 22.4}, "B2GP-PLYP-D3(BJ) against ωB97M-V": {"on_each_member's_sign": {"agree": 3, "disagree": 0}, "on_each_pair's_order": {"agree": 3, "disagree": 0}, "mean_difference": -0.0633, "mean_absolute_difference_as_percent_of_the_mean_size": 1.7, "mean_absolute_difference_in_changes_between_members_as_percent_of_their_mean_size": 6.1}, "CCSD(T) against ωB97M-V": {"on_each_member's_sign": {"agree": 3, "disagree": 0}, "on_each_pair's_order": {"agree": 3, "disagree": 0}, "mean_difference": 0.103, "mean_absolute_difference_as_percent_of_the_mean_size": 1.4, "mean_absolute_difference_in_changes_between_members_as_percent_of_their_mean_size": 1.8}}}, {"quantity": "the adiabatic ionisation energy, in eV", "methods_and_checks": ["Single points in PySCF, in a triple-zeta basis with diffuse functions (quadruple zeta for CCSD(T)), on ωB97X-D3(BJ) structures, with a shared spin–orbit shift and, unless the value is vertical, zero-point energy. A member may never have been made. Each ion has the lowest form that any start reached. Other isomers weren't searched for, and may lie lower. The check that follows covers only the members that are marked as within it. On 23 measured adiabatic ionisation energies of transition metals' compounds (small oxides, carbonyls, Cp compounds and three monofluorides), ωB97M-V is off by a mean of 0.22 eV (2.9%), which passes the limit of 5% that was set beforehand, as do its trends."], "members": [{"member": "Y(OH)", "ωB97M-V": 6.19, "PBE0-D3(BJ)": 5.99, "r²SCAN-D4": 5.81, "B2GP-PLYP-D3(BJ)": 6.1, "CCSD(T)": 6.24}, {"member": "Y(OH)2", "ωB97M-V": 5.58, "PBE0-D3(BJ)": 5.65, "r²SCAN-D4": 5.6, "B2GP-PLYP-D3(BJ)": 5.69, "CCSD(T)": 5.71}, {"member": "Y(OH)3", "ωB97M-V": 9.7, "PBE0-D3(BJ)": 9.45, "r²SCAN-D4": 9.26, "B2GP-PLYP-D3(BJ)": 9.78, "CCSD(T)": 9.9}], "agreement": {"margin": 0.05, "all methods": {"on_each_member's_sign": {"agree": 3, "disagree": 0}, "on_each_pair's_order": {"agree": 3, "disagree": 0}}, "PBE0-D3(BJ) against ωB97M-V": {"on_each_member's_sign": {"agree": 3, "disagree": 0}, "on_each_pair's_order": {"agree": 3, "disagree": 0}, "mean_difference": -0.127, "mean_absolute_difference_as_percent_of_the_mean_size": 2.4, "mean_absolute_difference_in_changes_between_members_as_percent_of_their_mean_size": 7.8}, "r²SCAN-D4 against ωB97M-V": {"on_each_member's_sign": {"agree": 3, "disagree": 0}, "on_each_pair's_order": {"agree": 3, "disagree": 0}, "mean_difference": -0.267, "mean_absolute_difference_as_percent_of_the_mean_size": 3.9, "mean_absolute_difference_in_changes_between_members_as_percent_of_their_mean_size": 11.2}, "B2GP-PLYP-D3(BJ) against ωB97M-V": {"on_each_member's_sign": {"agree": 3, "disagree": 0}, "on_each_pair's_order": {"agree": 3, "disagree": 0}, "mean_difference": 0.0333, "mean_absolute_difference_as_percent_of_the_mean_size": 1.3, "mean_absolute_difference_in_changes_between_members_as_percent_of_their_mean_size": 4.9}, "CCSD(T) against ωB97M-V": {"on_each_member's_sign": {"agree": 3, "disagree": 0}, "on_each_pair's_order": {"agree": 3, "disagree": 0}, "mean_difference": 0.127, "mean_absolute_difference_as_percent_of_the_mean_size": 1.8, "mean_absolute_difference_in_changes_between_members_as_percent_of_their_mean_size": 3.6}}}, {"quantity": "the adiabatic electron affinity, in eV", "methods_and_checks": ["Single points in PySCF, in a triple-zeta basis with diffuse functions (quadruple zeta for CCSD(T)), on ωB97X-D3(BJ) structures, with a shared spin–orbit shift and, unless the value is vertical, zero-point energy. A member may never have been made. Each ion has the lowest form that any start reached. Other isomers weren't searched for, and may lie lower. The check that follows covers only the members that are marked as within it. On 36 measured adiabatic electron affinities of transition metals' compounds (mostly oxides and carbonyls, with only two halides), ωB97M-V is off by a mean of 0.20 eV (9.8%), which passes the limit of 12% that was set beforehand, as do its trends."], "members": [{"member": "Y(OH)", "note": "The lowest form found of Y(OH)⁻ doesn't hold its electron in ωB97M-V."}, {"member": "Y(OH)2", "ωB97M-V": 0.75, "PBE0-D3(BJ)": 0.66, "r²SCAN-D4": 0.57, "B2GP-PLYP-D3(BJ)": 0.73, "CCSD(T)": 0.91}, {"member": "Y(OH)3", "note": "Y(OH)3⁻ keeps 1 imaginary mode, of up to 72i cm⁻¹, which pushing the atoms that way didn't remove.", "ωB97M-V": 0.21, "PBE0-D3(BJ)": 0.39, "r²SCAN-D4": 0.41, "B2GP-PLYP-D3(BJ)": 0.34, "CCSD(T)": 0.38}], "agreement": {"margin": 0.05, "all methods": {"on_each_member's_sign": {"agree": 2, "disagree": 0}, "on_each_pair's_order": {"agree": 1, "disagree": 0}}, "PBE0-D3(BJ) against ωB97M-V": {"on_each_member's_sign": {"agree": 2, "disagree": 0}, "on_each_pair's_order": {"agree": 1, "disagree": 0}, "mean_difference": 0.045, "mean_absolute_difference_as_percent_of_the_mean_size": 28.1, "mean_absolute_difference_in_changes_between_members_as_percent_of_their_mean_size": 50.0}, "r²SCAN-D4 against ωB97M-V": {"on_each_member's_sign": {"agree": 2, "disagree": 0}, "on_each_pair's_order": {"agree": 1, "disagree": 0}, "mean_difference": 0.01, "mean_absolute_difference_as_percent_of_the_mean_size": 39.6, "mean_absolute_difference_in_changes_between_members_as_percent_of_their_mean_size": 70.4}, "B2GP-PLYP-D3(BJ) against ωB97M-V": {"on_each_member's_sign": {"agree": 2, "disagree": 0}, "on_each_pair's_order": {"agree": 1, "disagree": 0}, "mean_difference": 0.055, "mean_absolute_difference_as_percent_of_the_mean_size": 15.6, "mean_absolute_difference_in_changes_between_members_as_percent_of_their_mean_size": 27.8}, "CCSD(T) against ωB97M-V": {"on_each_member's_sign": {"agree": 2, "disagree": 0}, "on_each_pair's_order": {"agree": 1, "disagree": 0}, "mean_difference": 0.165, "mean_absolute_difference_as_percent_of_the_mean_size": 34.4, "mean_absolute_difference_in_changes_between_members_as_percent_of_their_mean_size": 1.9}}}, {"quantity": "the peak of the total cross section for ionisation by electrons, in Å²", "methods_and_checks": ["The binary-encounter-Bethe (BEB) model, on PySCF's Hartree–Fock orbitals with its threshold moved to DFT's ionisation energy, or on G₀W₀'s levels from ωB97X-D3(BJ). Both have core potentials beyond Ne. On 1 measured peak cross section of a transition metal's compound, BEB on Hartree–Fock's levels is off by 0.30 Å² (2.0%), but that is too few to judge."], "members": [{"member": "Y(OH)", "BEB on Hartree–Fock's levels": 7.88, "BEB on G₀W₀'s levels": 8.68}, {"member": "Y(OH)2", "BEB on Hartree–Fock's levels": 8.53, "BEB on G₀W₀'s levels": 9.75}, {"member": "Y(OH)3", "BEB on Hartree–Fock's levels": 9.85, "BEB on G₀W₀'s levels": 11.2}], "agreement": {"BEB on G₀W₀'s levels against BEB on Hartree–Fock's levels": {"on_each_member's_sign": {"agree": 3, "disagree": 0}, "on_each_pair's_order": {"agree": 3, "disagree": 0}, "mean_difference": 1.12, "mean_absolute_difference_as_percent_of_the_mean_size": 12.8, "mean_absolute_difference_in_changes_between_members_as_percent_of_their_mean_size": 27.9}}}, {"quantity": "the mean static electronic polarisability, in Å³", "methods_and_checks": ["ωB97M-V without its VV10 term, in PySCF, with all electrons in x2c-TZVPPall and diffuse functions. The polarisability is the electronic part alone, from the dipole in small static fields. The check that follows covers only the members that are marked as within it. On 16 measured polarisabilities (of hydrides, halides, three metallocenes and OsO4), ωB97M-V is off by a mean of 0.31 Å³ (3.6%), which passes the limit of 6% that was set beforehand, as do its trends."], "members": [{"member": "Y(OH)", "ωB97M-V": 19.7}, {"member": "Y(OH)2", "ωB97M-V": 17.3}, {"member": "Y(OH)3", "ωB97M-V": 7.29}]}]}